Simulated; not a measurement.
{"series": "Permittivity and gap: perovskite AScO₃, as a (111) film at +2% biaxial strain", "what_changes": "A", "about": "These values are gathered from the members' own records, and the series may have further members that aren't given here. A pair of members is compared in the methods that have both. The methods disagree on it if two put it in opposite orders, each by more than any stated margin, and it's otherwise too close to tell if one is within that margin. Signs are counted likewise. A percentage is null where the mean size is within the margin. Agreement between methods doesn't show that they're right.", "quantities": [{"quantity": "1000 over the static permittivity normal to the film", "methods_and_checks": ["DFT in VASP at 0 K, in small ordered cells, from structures that the learned potential PET-MAD proposed. Each functional has its own relaxations. A ferroelectric cell's permittivity is that of one frozen domain. So a dopant or strain that makes it more polar can lower it here, and yet raise it at room temperature, by bringing the Curie point nearer. No such permittivity has a check against measurements. Of the checks against measurements that bear on such cells, r²SCAN+rVV10 passed 2 and missed 1, as the members' records say."], "members": [{"member": "Gd", "r²SCAN+rVV10": 38.1, "PBEsol": 36.3, "LDA": 38.9}, {"member": "La", "r²SCAN+rVV10": 32.3, "PBEsol": 30.0, "LDA": 32.1}], "agreement": {"margin": 0.5, "all methods": {"on_each_member's_sign": {"agree": 2, "disagree": 0}, "on_each_pair's_order": {"agree": 1, "disagree": 0}}, "PBEsol against r²SCAN+rVV10": {"on_each_member's_sign": {"agree": 2, "disagree": 0}, "on_each_pair's_order": {"agree": 1, "disagree": 0}, "mean_difference": -2.05, "mean_absolute_difference_as_percent_of_the_mean_size": 5.8, "mean_absolute_difference_in_changes_between_members_as_percent_of_their_mean_size": 8.6}, "LDA against r²SCAN+rVV10": {"on_each_member's_sign": {"agree": 2, "disagree": 0}, "on_each_pair's_order": {"agree": 1, "disagree": 0}, "mean_difference": 0.3, "mean_absolute_difference_as_percent_of_the_mean_size": 1.4, "mean_absolute_difference_in_changes_between_members_as_percent_of_their_mean_size": 17.2}}}, {"quantity": "1000 over the mean static permittivity", "methods_and_checks": ["DFT in VASP at 0 K, in small ordered cells, from structures that the learned potential PET-MAD proposed. Each functional has its own relaxations. A ferroelectric cell's permittivity is that of one frozen domain. So a dopant or strain that makes it more polar can lower it here, and yet raise it at room temperature, by bringing the Curie point nearer. No such permittivity has a check against measurements. Of the checks against measurements that bear on such cells, r²SCAN+rVV10 passed 2 and missed 1, as the members' records say."], "members": [{"member": "Gd", "r²SCAN+rVV10": 39.6, "PBEsol": 38.2, "LDA": 40.9}, {"member": "La", "r²SCAN+rVV10": 31.3, "PBEsol": 29.4, "LDA": 31.3}], "agreement": {"margin": 0.5, "all methods": {"on_each_member's_sign": {"agree": 2, "disagree": 0}, "on_each_pair's_order": {"agree": 1, "disagree": 0}}, "PBEsol against r²SCAN+rVV10": {"on_each_member's_sign": {"agree": 2, "disagree": 0}, "on_each_pair's_order": {"agree": 1, "disagree": 0}, "mean_difference": -1.65, "mean_absolute_difference_as_percent_of_the_mean_size": 4.7, "mean_absolute_difference_in_changes_between_members_as_percent_of_their_mean_size": 6.0}, "LDA against r²SCAN+rVV10": {"on_each_member's_sign": {"agree": 2, "disagree": 0}, "on_each_pair's_order": {"agree": 1, "disagree": 0}, "mean_difference": 0.65, "mean_absolute_difference_as_percent_of_the_mean_size": 1.8, "mean_absolute_difference_in_changes_between_members_as_percent_of_their_mean_size": 15.7}}}, {"quantity": "the permittivity between fields of ±1 MV/cm normal to the film", "methods_and_checks": ["DFT in VASP at 0 K, in small ordered cells, from structures that the learned potential PET-MAD proposed. Each functional has its own relaxations. For such cells it has no check against measurements."], "members": [{"member": "Gd", "r²SCAN+rVV10": 26.3, "PBEsol": 27.6, "LDA": 25.7}, {"member": "La", "r²SCAN+rVV10": 30.9, "PBEsol": 33.3, "LDA": 31.2}], "agreement": {"margin": 0.9, "all methods": {"on_each_member's_sign": {"agree": 2, "disagree": 0}, "on_each_pair's_order": {"agree": 1, "disagree": 0}}, "PBEsol against r²SCAN+rVV10": {"on_each_member's_sign": {"agree": 2, "disagree": 0}, "on_each_pair's_order": {"agree": 1, "disagree": 0}, "mean_difference": 1.85, "mean_absolute_difference_as_percent_of_the_mean_size": 6.5, "mean_absolute_difference_in_changes_between_members_as_percent_of_their_mean_size": 23.9}, "LDA against r²SCAN+rVV10": {"on_each_member's_sign": {"agree": 2, "disagree": 0}, "on_each_pair's_order": {"agree": 1, "disagree": 0}, "mean_difference": -0.15, "mean_absolute_difference_as_percent_of_the_mean_size": 1.6, "mean_absolute_difference_in_changes_between_members_as_percent_of_their_mean_size": 19.6}}}, {"quantity": "the gap, in eV", "methods_and_checks": ["DFT in VASP at 0 K, in small ordered cells, from structures that the learned potential PET-MAD proposed. Each functional has its own relaxations, but for the hybrids and any G₀W₀, which are on the r²SCAN+rVV10 structures. Of the checks against measurements that bear on such cells, HSE06 passed 1 and missed none, as the members' records say."], "members": [{"member": "Gd", "r²SCAN+rVV10": 5.07, "PBEsol": 4.51, "LDA": 4.5, "HSE06": 6.34, "dielectric-dependent hybrid": 6.65}, {"member": "La", "r²SCAN+rVV10": 4.49, "PBEsol": 3.92, "LDA": 3.88, "HSE06": 5.86, "dielectric-dependent hybrid": 6.05}], "agreement": {"margin": 0.02, "all methods": {"on_each_member's_sign": {"agree": 2, "disagree": 0}, "on_each_pair's_order": {"agree": 1, "disagree": 0}}, "PBEsol against r²SCAN+rVV10": {"on_each_member's_sign": {"agree": 2, "disagree": 0}, "on_each_pair's_order": {"agree": 1, "disagree": 0}, "mean_difference": -0.565, "mean_absolute_difference_as_percent_of_the_mean_size": 11.8, "mean_absolute_difference_in_changes_between_members_as_percent_of_their_mean_size": 1.7}, "LDA against r²SCAN+rVV10": {"on_each_member's_sign": {"agree": 2, "disagree": 0}, "on_each_pair's_order": {"agree": 1, "disagree": 0}, "mean_difference": -0.59, "mean_absolute_difference_as_percent_of_the_mean_size": 12.3, "mean_absolute_difference_in_changes_between_members_as_percent_of_their_mean_size": 6.9}, "HSE06 against r²SCAN+rVV10": {"on_each_member's_sign": {"agree": 2, "disagree": 0}, "on_each_pair's_order": {"agree": 1, "disagree": 0}, "mean_difference": 1.32, "mean_absolute_difference_as_percent_of_the_mean_size": 27.6, "mean_absolute_difference_in_changes_between_members_as_percent_of_their_mean_size": 17.2}, "dielectric-dependent hybrid against r²SCAN+rVV10": {"on_each_member's_sign": {"agree": 2, "disagree": 0}, "on_each_pair's_order": {"agree": 1, "disagree": 0}, "mean_difference": 1.57, "mean_absolute_difference_as_percent_of_the_mean_size": 32.8, "mean_absolute_difference_in_changes_between_members_as_percent_of_their_mean_size": 3.4}}}]}